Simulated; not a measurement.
{"property": "capture of carriers at a defect's level", "host": "α-quartz SiO₂", "formula": "SiO2", "space_group": "P3_221", "defect": "C on a site of O next to S on a site of O", "symbol": "C_O–S_O", "level": "(+1/0)", "series": ["Capture at the levels of C_O–S_O in α-quartz SiO₂", "Capture at the (+1/0) level of C_O in α-quartz SiO₂, alone and with a neighbouring defect", "Capture at the (+1/0) level of S_O in α-quartz SiO₂, alone and with a neighbouring defect"], "method": "Every value is calculated by DFT, and not measured, in our plane-wave PAW DFT code. Each is under its method's name: the screened hybrid HSE06; DD-r²SCAN, which is r²SCAN with a share of 1/ε∞ = 0.417 of unscreened exact exchange; the middle-range hybrid HISS; or plain r²SCAN, whose gap is too narrow. The cell has 144 sites, on r²SCAN's lattice, with one mean-value k-point and smooth cutoffs centred on 510 eV (HSE06 and HISS) and 540 eV (DD-r²SCAN and r²SCAN). Each charge's start came from a search of many sites, shapes and spins in r²SCAN and HSE06, on an earlier build. HSE06 relaxed those starts. To find two states that a downhill path joins, one charge's structure is then given the other charge and relaxed. Each method relaxed both states at those spins, and followed each along the line through the minima, with closed shells kept unpolarised. Lower electronic states were searched for at both minima's structures, and not at the other points. The points take a looser SCF tolerance than the default, which moved a test's energy by under 0.2 meV. Where the carrier leaves its orbital on the defect, the difference of the two curves is extended as a straight line. Levels have Kumagai and Oba's correction (Phys. Rev. B 89, 195205), and count from that method's own band edges. The ions beyond the cell are added, as a second vibration that a point charge displaces, to the relaxation energies, Huang–Rhys factors, light, barriers and cross-sections. Cross-sections follow Alkauskas, Yan and Van de Walle (Phys. Rev. B 90, 075202), on each method's anharmonic curves. All take HSE06's electron–phonon coupling with the bands within 26 meV of the edge, uncorrected for the cell's charge, and a point charge's Sommerfeld factor at HSE06's harmonic mean mass. That analysis is by our own code. There is no spin–orbit coupling, dispersion term, vibrational entropy or narrowing of the gap by vibrations.", "lab_check": {"result": "This kind missed most of the marks that were set before it was compared with measurements. Only its levels passed. The figures are HSE06's, mostly for Si, Ge and GaN, and no gate oxide or silicon nitride was checked.", "levels": "Passed in HSE06 and DD-r²SCAN, and missed in the other two. 55 of 57 were found, and missed by 0.13 eV on average (10% of the gap), and by up to 0.67. DD-r²SCAN's missed by 0.13, HISS's by 0.18 and r²SCAN's by 0.28. Differences within a host missed by 0.14 eV, which is 90% of their mean size, though those over 0.2 eV had the right sign in 93% of pairs. The only three in oxides (Ga₂O₃ and ZnO) were all about 0.4 eV too shallow (34 to 71% of their depth). HSE06's gaps of GaN and AlN are 8% too narrow, and the other hybrids' 5 to 16% too wide. Oxides' gaps may be further off.", "relaxation_energies": "Missed. 20 were too large by 0.17 eV on average (53% of the measured mean), as an offset and not a factor, and the other hybrids' were larger still. In GaN about 0.07 eV of that comes from how the measured ones are defined. Changes within a host were good to 28%, and those over 0.1 eV had the right sign in 96% of pairs. Ten phonon energies were 37% too low, largely as they leave out the ions beyond the cell.", "light": "Missed. All 16 energies were too low, by 0.45 eV on average (17%; DD-r²SCAN's missed by 12% and HISS's by 11%) and by up to 1.3 in ZnO, though changes over 0.2 eV within a host all had the right sign. Ten widths in GaN were within 11% on average, but their order was unreliable.", "cross_sections": "Missed badly. 30 of 44 got a value. The 16 that release under three times their relaxation energy were off by a median factor of 10, and by up to 10⁵. The other 14 were off by a median factor of about 6,000, and by up to 10¹⁰ or more, nearly all too low, as were all 7 at attractive centres.", "barriers": "Missed. The cross-sections' own had a value for only 11, which missed by 0.02 eV on average, or as much as their size. Of the 16 classical barriers on the curves, 8 were under 0.1 eV, and the rest were 0.12 to 2.3 eV. So a high barrier or a small cross-section here doesn't show that the real capture is slow."}, "known_error": "A random sample, of 69 levels of 25 defects, was repeated in HSE06 in a cell about twice as large, at one k-point. In gaps over 2 eV the levels moved by 0.3% of the gap on average, the relaxation energies by 1.5% of their mean and the barriers by 5% of theirs. In narrower gaps those were 1.3%, 7% and 27%, the last mostly in a few cases. Cross-sections typically moved under twofold, but at worst by over 10⁵ (in Ge). By the later, fuller set of those repeats, about one in nine distances between the minima, and one in seven Huang–Rhys factors, moved by 10% or more. Searching 26 crossings in all coordinates changed their barriers by about 20% of their mean, and lowered 5 by over 0.1 eV. In a small cell, VASP's HSE06 repeated 172 sums of the two relaxation energies to 0.3% of their mean in the wider gaps, and to 0.5% in the narrower. In one more it ended in another electronic state, and was 55% higher. A barrier that rests on an extended curve is rough. Searching 61 defects again, with three times the random moves, found a lower state at 7 of their 183 stable charges (4%).", "definitions": "Q is the mass-weighted distance along the straight line from the higher charge's minimum (x = 0) to the lower's (x = 1). A charge's relaxation energy is its energy at the other's structure above its own minimum. Its phonon energy is from the cell's curvature along Q about that minimum, and its Huang–Rhys factor counts the phonons in its relaxation. A barrier on the curves is the least classical energy at which the two states meet, with the carrier at its band's edge. Tunnelling or a crossing off the line can make a real activation energy far lower, and a repulsive centre's field adds to it. Marcus's is (released − λ)²/4λ, for the mean relaxation energy λ, where the two are within twofold. A capture is inverted if it releases more than the final charge's relaxation energy. Light's energies are vertical ones, between the level and that band's edge. They're given where they lie in the gap and both charges keep the carrier on the defect, and don't show that it glows. A width is at half height, for a Gaussian. It takes one vibration along the line for all those in the cell, and so is narrower than they would give wherever soft and stiff ones both take part. A cross-section is for direct capture by many phonons alone, into one final structure, and is the coefficient over √(3kT/m), with the density-of-states mass. It leaves out capture through excited or hydrogen-like states, other vibrations, Auger capture and light, so a real one can be far larger. The carrier is taken to be in its band, though many oxides trap holes by themselves. A host's atom between the sites, with an empty site beside it, has sometimes just swung aside by about 1 Å, with its bonds whole. A small v is a vacancy.", "notes_with_values_in_HSE06_unless_they_name_another_method": ["Some of these results are doubtful; see the notes after them."], "band_gap_eV": {"HSE06": 7.82, "DD-r²SCAN": 10.58, "HISS": 8.97, "r²SCAN": 6.61}, "level_above_valence_band_eV": {"HSE06": 3.59, "DD-r²SCAN": 5.42, "HISS": 4.34, "r²SCAN": 2.82}, "distance_between_the_minima_u½Å": {"HSE06": 1.7, "DD-r²SCAN": 1.72, "HISS": 1.73, "r²SCAN": 1.7}, "longest_move_of_an_atom_Å": {"HSE06": 0.11, "DD-r²SCAN": 0.12, "HISS": 0.12, "r²SCAN": 0.11}, "part_of_each_relaxation_energy_from_ions_beyond_the_cell_eV": 0.33, "states": [{"charge": 1, "net_spin_μB": 1, "structure_in_HSE06": "One C lies between the sites, with 1 S at 1.76 Å and 2 Si at 1.86 to 1.87 Å. One S lies 0.77 Å from a 2-fold site of O, with 1 C at 1.76 Å and 2 Si at 2.18 to 2.28 Å. A 2-fold site of O is empty, 1.07 Å from the C and 2.76 Å from the S. Those two atoms are 1.76 Å apart.", "relaxation_energy_eV": {"HSE06": 1.0, "DD-r²SCAN": 1.05, "HISS": 1.04, "r²SCAN": 0.98}, "phonon_energy_meV": {"HSE06": 43, "DD-r²SCAN": 44, "HISS": 44, "r²SCAN": 43}, "Huang_Rhys_factor": {"HSE06": 18.0, "DD-r²SCAN": 19.0, "HISS": 19.0, "r²SCAN": 18.0}}, {"charge": 0, "net_spin_μB": 0, "structure_in_HSE06": "One C lies between the sites, with 1 S at 1.77 Å and 2 Si at 1.79 Å. One S lies 0.84 Å from a 2-fold site of O, with 1 C at 1.77 Å and 2 Si at 2.15 to 2.23 Å. A 2-fold site of O is empty, 1.05 Å from the C and 2.76 Å from the S. Those two atoms are 1.77 Å apart.", "relaxation_energy_eV": {"HSE06": 1.02, "DD-r²SCAN": 1.07, "HISS": 1.06, "r²SCAN": 1.0}, "phonon_energy_meV": {"HSE06": 46, "DD-r²SCAN": 47, "HISS": 46, "r²SCAN": 45}, "Huang_Rhys_factor": {"HSE06": 18.0, "DD-r²SCAN": 18.0, "HISS": 18.0, "r²SCAN": 18.0}}], "electron_capture": {"reaction": "C_O–S_O(+1) + e⁻ → C_O–S_O(0)", "centre": "attractive", "energy_released_eV": {"HSE06": 4.23, "DD-r²SCAN": 5.16, "HISS": 4.63, "r²SCAN": 3.79}, "barrier_on_the_curves_eV": {"DD-r²SCAN": "over 2.5", "HISS": "over 2.5"}, "Marcus's_barrier_eV": {"HSE06": "over 2.5", "DD-r²SCAN": "over 2.5", "HISS": "over 2.5", "r²SCAN": 1.98}, "emitted_light_eV": {"HSE06": 3.21, "DD-r²SCAN": 4.1, "HISS": 3.57, "r²SCAN": 2.78}, "its_width_at_0_K_eV": {"HSE06": 0.63, "DD-r²SCAN": 0.64, "HISS": 0.64, "r²SCAN": 0.63}, "absorbed_light_that_frees_the_carrier_eV": {"HSE06": 5.23, "DD-r²SCAN": 6.21, "HISS": 5.67, "r²SCAN": 4.77}, "doubts_on_the_cross_section": "In HSE06 the capture releases over three times its relaxation energy, where one vibration gives far too little, and other routes usually take over. An attractive centre often captures much faster through its hydrogen-like states.", "direct_multiphonon_cross_section_at_300_K_cm²": {"HSE06": "under 1e-24", "DD-r²SCAN": "under 1e-24", "HISS": "under 1e-24", "r²SCAN": "under 1e-24"}, "in_HSE06": {"coupling_eV_per_u½Å": 0.023, "coupling_taken_at": "C_O–S_O(0)", "Sommerfeld_factor_at_300_K": 25.0}}, "hole_capture": {"reaction": "C_O–S_O(0) + h⁺ → C_O–S_O(+1)", "centre": "neutral", "energy_released_eV": {"HSE06": 3.59, "DD-r²SCAN": 5.42, "HISS": 4.34, "r²SCAN": 2.82}, "barrier_on_the_curves_eV": {"DD-r²SCAN": "over 2.5", "HISS": "over 2.5"}, "Marcus's_barrier_eV": {"HSE06": 1.65, "DD-r²SCAN": "over 2.5", "HISS": "over 2.5", "r²SCAN": 0.84}, "emitted_light_eV": {"HSE06": 2.59, "DD-r²SCAN": 4.37, "HISS": 3.3, "r²SCAN": 1.84}, "its_width_at_0_K_eV": {"HSE06": 0.62, "DD-r²SCAN": 0.64, "HISS": 0.64, "r²SCAN": 0.62}, "absorbed_light_that_frees_the_carrier_eV": {"HSE06": 4.61, "DD-r²SCAN": 6.48, "HISS": 5.4, "r²SCAN": 3.82}, "doubts_on_the_cross_section": "In HSE06 the capture releases over three times its relaxation energy, where one vibration gives far too little, and other routes usually take over.", "direct_multiphonon_cross_section_at_300_K_cm²": {"HSE06": "under 1e-24", "DD-r²SCAN": "under 1e-24", "HISS": "under 1e-24", "r²SCAN": 1.8e-21}, "in_HSE06": {"coupling_eV_per_u½Å": 0.01, "coupling_taken_at": "C_O–S_O(+1)", "Sommerfeld_factor_at_300_K": 1.0}}, "agreement_between_methods": {"the_level_lies": {"in the gap's lower half": "HSE06, HISS and r²SCAN", "in the gap's upper half": "DD-r²SCAN"}, "the_lower_barrier_on_the_curves_is": {"the hole's": "HSE06 and r²SCAN", "neither, within 0.05 eV or both too high": "DD-r²SCAN and HISS"}, "the_electron's_capture_is": {"inverted": "HSE06, DD-r²SCAN, HISS and r²SCAN"}, "the_hole's_capture_is": {"inverted": "HSE06, DD-r²SCAN, HISS and r²SCAN"}, "range_of_λ_among_the_hybrids_as_percent_of_its_mean": 5}, "atoms_in_HSE06": {"orbital_that_takes_the_carrier": "By Löwdin's projections at x = 0.5 and one k-point, which can make like atoms differ, it has 68% on C1 (mostly p), 8% on S1 (mostly p) and 6% on Si4 (mostly p), and 0% on the half of the atoms that is furthest from the defect.", "bonds_and_near_distances_that_change_most_Å_from_+1_to_0": ["Si2–C1 1.867 → 1.785", "Si1–C1 1.863 → 1.787", "Si4–S1 2.279 → 2.227", "Si2–O1 1.610 → 1.639", "Si3–S1 2.182 → 2.155", "Si1–O3 1.614 → 1.640"], "columns": "atom | place at x = 0, in Å from the defect's middle | move to x = 1, in Å | moments at x = 0 and 1, in μB | Bader charges likewise", "nearest_atoms": ["C1 | 0.18 -0.10 -0.23 | 0.01 0.06 0.04 | 0.59 0.00 | -1.42 -1.89", "S1 | -1.29 -0.24 0.72 | -0.01 0.10 0.03 | 0.14 0.00 | -0.77 -0.95", "Si1 | -0.10 1.00 -1.70 | 0.02 -0.02 0.07 | 0.05 0.00 | 3.26 3.24", "Si2 | 1.50 -1.30 0.32 | -0.09 0.04 -0.06 | 0.06 0.00 | 3.25 3.24", "Si3 | -0.55 -1.54 2.31 | -0.03 0.04 -0.05 | 0.01 0.00 | 3.25 3.24", "Si4 | -3.33 -0.96 -0.01 | 0.08 -0.01 0.05 | 0.04 0.00 | 3.24 3.19", "O1 | 2.93 -0.76 0.84 | -0.04 -0.03 -0.03 | 0.00 0.00 | -1.67 -1.68", "O2 | -0.99 0.06 -2.65 | 0.01 0.09 -0.06 | 0.02 0.00 | -1.67 -1.68", "O3 | -0.96 2.23 -1.12 | -0.01 0.04 -0.04 | 0.01 0.00 | -1.67 -1.68"]}, "curves_in_HSE06": {"columns": "x | Q in u½Å | the cell's energy in eV above its own minimum, of C_O–S_O(+1) | of C_O–S_O(0). Brackets mark a point that the curve leaves out, as one charge's electrons are changing their state there or before it, and a dash one that wasn't obtained.", "points": ["-2.08 | -3.53 | 2.592 | 5.957", "-1.51 | -2.56 | 1.392 | 4.060", "-0.98 | -1.66 | 0.593 | 2.578", "-0.46 | -0.79 | 0.136 | 1.446", "0.00 | 0.00 | 0.000 | 0.689", "0.25 | 0.42 | 0.041 | 0.392", "0.50 | 0.85 | 0.164 | 0.176", "0.75 | 1.27 | 0.372 | 0.044", "1.00 | 1.70 | 0.666 | 0.000", "1.45 | 2.45 | 1.410 | 0.145", "1.90 | 3.23 | 2.478 | 0.606", "2.37 | 4.01 | 3.870 | 1.405", "2.85 | 4.83 | 5.647 | 2.604"]}, "host_crystal": {"primitive_cell_Å": ["4.9192 0.0000 0.0000", "-2.4596 4.2602 0.0000", "0.0000 0.0000 5.4160"], "supercell_matrix": [[-2, 1, 0], [-2, -3, 0], [2, 1, 2]], "nearest_image_Å": 13, "means_over_directions_in_r²SCAN": {"optical_permittivity": 2.4, "static_permittivity": 4.5, "mean_longitudinal_optical_phonon_meV": 124}, "masses_of_one_band_and_valley_in_HSE06": {"electron": {"density_of_states": 0.49, "harmonic_mean": 0.49}, "hole": {"density_of_states": 4.2, "harmonic_mean": 3.0}}}, "notes_on_the_results": {"notes_with_values_in_HSE06_unless_they_name_another_method": ["In C_O–S_O(+1), C has left its site.", "In C_O–S_O(0), C has left its site.", "A level that involves a strongly relaxed state can depend on the cell. "]}, "run_times": ["HSE06 relaxation and search for lower electronic states in our DFT code, 3 runs (144 atoms): 17 to 27 s each on one H100.", "HSE06 in our DFT code: both charges' relaxations, the points of both curves, and the searches for lower electronic states (144 atoms): 114 s on one H100.", "HSE06 relaxation of the perfect supercell, and band edges in the primitive cell, in our DFT code (144 atoms): 15 s on one H200.", "HSE06 electron–phonon couplings with the band edges in our DFT code (144 atoms): 118 s on one H100.", "DD-r²SCAN in our DFT code: both charges' relaxations, the points of both curves, and the searches for lower electronic states (144 atoms): 174 s on one H100.", "DD-r²SCAN relaxation of the perfect supercell, and band edges in the primitive cell, in our DFT code (144 atoms): 14 s on one H200.", "HISS in our DFT code: both charges' relaxations, the points of both curves, and the searches for lower electronic states (144 atoms): 224 s on one H100.", "HISS relaxation of the perfect supercell, and band edges in the primitive cell, in our DFT code (144 atoms): 24 s on one H200.", "r²SCAN in our DFT code: both charges' relaxations, the points of both curves, and the searches for lower electronic states (144 atoms): 502 s on 32 vCPUs (AMD EPYC 9755).", "r²SCAN relaxation of the perfect supercell, and band edges in the primitive cell, in our DFT code (144 atoms): 10 s on 32 vCPUs (AMD EPYC)."]}